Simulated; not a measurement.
{"formula": "ZnAu2F8", "space_group": "P2_1/c", "property": "point defect", "of": {"defect": "Al on Zn's site"}, "method": {"name": "r²SCAN supercell at one k-point, searched from several starting structures in PBEsol, corrected for its size, and set against HSE06's band edges", "program": "VASP 6.6.1, with our DFT code for the band edges and the permittivity, and pydefect 0.10.1 for the correction"}, "notes": ["Charges from +1 to −1 were calculated, in a supercell of 88 atoms whose images lie 11.0 Å apart. There, at one mean-value k-point, away from Γ, VASP relaxed eleven defect structures with PBEsol, and then, with r²SCAN, the best at each charge that the defect held. A relaxation stops, often at its first step in the second functional, once it is predicted to gain under 4 meV more in the first or 8 meV in the second, and that gain is counted. One that runs out of steps may have up to 50 meV left. The size correction (after Kumagai and Oba) uses a static permittivity of 4.1 to 6.7 by axis.", "Each charge's spin was chosen at a k-point that splits degenerate levels, and in PBEsol unless another came close there, so a higher one may be the true one. Only the nearest neighbours are listed, so longer bonds may be left out. HSE06 often makes so wide a gap too narrow, by a few tenths of an eV or, in the widest, by over 2 eV, so levels may lie further from one edge or both than is given, and one just inside the true gap may be missed. The edges' error also passes into the formation energies of charged states, and of those with a shallow or localised carrier.", "The remaining notes are on the crystal's structure and ground state.", "In our tests on compounds of Rh, Ir, Pd, Pt or Au with oxygen or a halogen, the gap in r²SCAN was typically 30 to 50% narrower than HSE06's, which may itself be too wide."], "caution": "Some of these results are doubtful; see the notes after them.", "structure": {"cell": {"a": 5.517, "b": 5.509, "c": 10.777, "beta": 109.73}, "sites": [["Zn", "2a", 0, 0, 0], ["Au", "4e", 0.3673, 0.2057, 0.3367], ["F", "4e", 0.0674, 0.1004, 0.1914], ["F", "4e", 0.1657, 0.2052, 0.4561], ["F", "4e", 0.329, 0.6902, 0.5199], ["F", "4e", 0.4357, 0.7006, 0.2783]], "relaxed_in": "r²SCAN", "starting_structure": "a measured one from the Crystallography Open Database"}, "values": {"host_band_gap_eV": 3.92, "stable_charges": [1, 0], "further_charges_may_be_stable": true, "transition_levels": [{"charges": "+1/0", "above_valence_band_eV": 2.68, "below_conduction_band_eV": 1.23}], "formation_energy_with_fermi_level_at_valence_band_top_eV": {"+1": -1.17, "0": 1.52}, "formation_energy_with_fermi_level_in_mid_gap_eV": 0.79, "growth_for_these_energies": {"favours_the_defect": "most", "chemical_potentials_from_elements_at_0_K_eV": {"Al": -10.81, "Zn": -4.95}, "in_equilibrium_with": ["elemental Au", "solid AlF₃ from the Materials Project", "solid Au₃F₈ from the Materials Project"]}, "unpaired_electrons": {"+1": 0, "0": 1}, "capture_of_a_carrier": {"charge_before": 0, "captures": "hole", "zero_phonon_line_eV": 2.68, "relaxation_energy_eV": 0.32, "mean_phonon_energy_meV": 66, "huang_rhys_factor": 4.9, "classical_barrier_to_nonradiative_capture_eV": 4.32, "emission_peak_if_radiative_eV": 2.36, "emission_width_at_300_K_eV": 0.37}}, "ground_state": {"method": "r²SCAN", "program": "our DFT code", "energy_above_hull_meV_per_atom": 0, "magnetic_order": "none"}, "notes_on_the_results": {"notes": ["Aligned by the mean electrostatic potential, HSE06's valence-band top lies 1.06 eV below r²SCAN's, and its conduction-band bottom 0.64 eV above r²SCAN's, whose gap is 2.21 eV with the supercell's settings. These values leave out spin–orbit coupling, which narrows the ground state's gap by 0.09 eV. Unless it is said below, a deep level stays put while those edges move, so its depth changes by that edge's shift.", "It isn't clear whether one of its orbitals shifts with a band edge from r²SCAN to HSE06, which leaves its acceptor level (between 3.26 and 3.90 eV above the valence-band top) unsettled.", "At a charge of +1, it has 6 F at 1.83 Å, where Zn had 6 F at 2.00 to 2.04 Å. At a charge of 0, with one unpaired electron and 59% of the atoms' spin on six Au, it has 6 F at 1.83 Å, where Zn had 6 F at 2.00 to 2.04 Å. At a charge of −1, with two unpaired electrons and 58% of the atoms' spin on six Au, it has 6 F at 1.82 Å, where Zn had 6 F at 2.00 to 2.04 Å.", "At a charge of 0 the defect can capture a hole from the valence-band top, which frees 2.68 eV. The atoms then move, by 1.0 amu^½ Å in mass-weighted distance, and give 0.32 eV to phonons, so the emission peaks at 2.36 eV. Of that relaxation, 0.20 eV is the correction for the cell's size, mostly for the ions' polarisation beyond it. The motion and its forces are only those within the cell. By the forces that set off that motion, the phonons' mean energy is 66 meV, and so the Huang–Rhys factor is 4.9. That makes the band 0.34 eV wide at half its height in the cold, and 0.37 eV at 300 K. The two states' parabolas cross 4.3 eV up, which is the classical barrier to capture without light. Any error in HSE06's gap passes into these energies. Stiff modes rule the phonons' mean energy, so the Huang–Rhys factor is a lower bound. The hole is taken from its band's edge, though by this method it first traps itself in this crystal, by 0.55 eV, which would lower the zero-phonon line by as much. In our tests in GaN, this method's emission peaks were 0.15 to 0.9 eV too low.", "At a charge of −1, but for the move of the conduction-band bottom to HSE06's, electrons are bound hardly more deeply than in the perfect crystal, if at all, and may lie on the host. So that charge isn't counted. Whether a charge more negative than 0 is stable isn't known, since that turns on an energy that this method can't give.", "These numbers aren't settled, and are only for information. With the Fermi level at the valence-band top, the formation energy came out at 4.78 eV at a charge of −1. Counted from the valence-band top, the runs put the level (0/−1) at 3.26 eV.", "F₂ is taken as no richer than at 1000 K and 1 bar, and all else is at 0 K. With the Fermi level less than 1.17 eV above the valence-band top its energy is below zero, so it would form until it had pushed the Fermi level back.", "The remaining notes are on the crystal's structure and ground state.", "Learned potentials relaxed some other structures of this formula and put them higher, and DFT didn't calculate them, so one may still be lower."], "on_the_method": {"known_error": "Twenty donors' levels were 0.15 eV from measured ones on average, but the seven deeper than 0.1 eV were 0.4 off and the worst 1.4; formation energies were 0.5 eV off for Schottky and Frenkel pairs, nearly all in halides, and a like calculation of neutral oxygen vacancies was 0.8 eV off."}}, "run_times": {"this_property": ["Our DFT code, r²SCAN single point (22 atoms, 36 k-points): 16 s on 4 vCPUs (AMD EPYC).", "Our DFT code, HSE06 single point with band energies (22 atoms, 32 k-points, bands at 1 k-point): 2.0 min on 16 vCPUs (AMD EPYC).", "Our DFT code, r²SCAN single point with band energies (22 atoms, 72 k-points, bands at 4 k-points): 27 s on 4 vCPUs (AMD EPYC).", "Our DFT code, r²SCAN DFPT Γ-point phonons, permittivity and Born charges with their ground state (22 atoms, 48 k-points, further k-points of its own for the field's response): 1.8 min on 16 vCPUs (AMD EPYC).", "pydefect, finite-size charge corrections, 13 runs: 2 to 3 s each on 4 vCPUs (AMD EPYC), summing to 35 s.", "Its runs, timed or not, include those on the perfect crystal, and any on an element, but not those behind its hull of competing phases."]}}